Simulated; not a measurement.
{"formula": "Ca2Nb2O7", "space_group": "Fd-3m", "property": "point defect", "of": {"defect": "Ca vacancy"}, "method": {"name": "r²SCAN supercell at one k-point, searched from several starting structures in PBEsol, corrected for its size, and set against HSE06's band edges", "program": "VASP 6.6.1, with our DFT code for the band edges and the permittivity, and pydefect 0.10.1 for the correction", "known_error": "This sort of defect wasn't checked systematically, but donors' levels deeper than 0.1 eV were 0.4 eV from measured ones on average, and anion vacancies' 0.6 eV; formation energies were 0.5 eV off for Schottky and Frenkel pairs, nearly all in halides, and a like calculation of neutral oxygen vacancies was 0.8 eV off."}, "notes": ["Charges from +2 to −2 were calculated, in a supercell of 88 atoms whose images lie 10.4 Å apart. There, at one mean-value k-point, away from Γ, VASP relaxed 27 defect structures with PBEsol, and then, with r²SCAN, the best at each charge that the defect held. A relaxation stops, often at its first step in the second functional, once it is predicted to gain under 4 meV more in the first or 8 meV in the second, and that gain is counted. One that runs out of steps may have up to 50 meV left. The size correction (after Kumagai and Oba) uses a static permittivity taken as over 200. In our DFT code's perturbation theory with r²SCAN a polar vibration is imaginary, at 76i cm⁻¹, so the crystal has no static permittivity of its own, and that vibration is taken as real and very soft.", "Only the nearest neighbours are listed, so longer bonds may be left out.", "The remaining notes are on the crystal's structure and ground state.", "A real form can lie above another if it is made at high pressure or temperature. DFT can also misrank two forms, as r²SCAN puts rutile above anatase, and hcp Co above bcc.", "The gap in r²SCAN is typically 20 to 30% too narrow, by our tests."], "caution": "Some of these results are doubtful; see the notes after them.", "values": {"stable_charges": null, "transition_levels": null, "formation_energy_with_fermi_level_at_valence_band_top_eV": null, "formation_energy_with_fermi_level_in_mid_gap_eV": null}, "structure": {"origin_choice": 2, "cell": {"a": 10.435}, "sites": [["Ca", "16c", 0, 0, 0], ["Nb", "16d", 0.5, 0.5, 0.5], ["O", "8a", 0.125, 0.125, 0.125], ["O", "48f", 0.4325, 0.125, 0.125]], "relaxed_in": "r²SCAN", "starting_structure": "a calculated one from the Materials Project"}, "ground_state": {"method": "r²SCAN", "program": "our DFT code", "energy_above_hull_meV_per_atom": 40, "magnetic_order": "none"}, "notes_on_the_results": {"notes": ["By its imaginary polar vibration the perfect crystal would distort at 0 K, and these numbers are for the undistorted form.", "The band edges are HSE06's, by our DFT code, 2.9 eV apart. Aligned by the mean electrostatic potential, HSE06's valence-band top lies 0.67 eV below r²SCAN's, and its conduction-band bottom 0.34 eV above r²SCAN's, whose gap is 1.92 eV with the supercell's settings. Unless it is said below, a deep level stays put while those edges move, so its depth changes by that edge's shift.", "The defect's levels aren't settled, since at a charge of −1 a run didn't finish or didn't settle.", "The study goes on without counting those runs of the defect, so none of the numbers below is settled. Started from the distortion around one of the defect's states, the perfect supercell falls by 0.10 eV in PBEsol, and each state's energy may hold a gain of that kind. As the Fermi level rises through the gap, the defect's charge goes from +1 to −1, then −2. (+1/−1) isn't settled: it comes out 0.99 eV above the valence-band top and 1.93 eV below the conduction-band bottom, but would move towards the trapped hole's level by as much as that one is too deep, divided by its change of charge. The crossing (+1/−2) doesn't depend on that, and lies 1.10 eV above the valence-band top. (−1/−2) lies 1.30 eV above the valence-band top and 1.62 eV below the conduction-band bottom: its hole traps itself on a single O (one with 3 Ca neighbours). That comes from the closed shell's own orbital, counted from the band edge, which avoids the self-interaction that spreads such a carrier. This level moves with that edge, so HSE06's shift is no part of its depth.", "At a charge of −2, its 8 nearest O (at first 2.26 to 2.65 Å away) move by 0.1 to 0.3 Å outwards. At a charge of +1, with one unpaired electron and 95% of the atoms' spin on two O, one O atom nearby moves 4.1 Å, into the empty site, and then has 1 O at 1.37 Å. At a charge of −1 the defect has the trapped hole. 89% of its orbital is on one O. The O's 3 bonds to Ca, of 2.15 Å, lengthen by 0.13 Å.", "Formation energy, not settled: 2.37 eV with the Fermi level in mid-gap (2.01 eV at the valence-band top and −0.55 eV at the conduction-band bottom), under the conditions of growth that favour the defect most, with a chemical potential, counted from the element at 0 K, of −5.73 eV for Ca, in equilibrium with O₂ gas at 1000 K and 1 bar, solid CaNb₂O₆ from the Materials Project and solid Ca₄Nb₂O₉ from the Materials Project. Under the conditions that favour it least, it costs 2.23 eV more. Where the energy is below zero, the defect would form until it had moved the Fermi level. These energies put the crystal 20 meV per atom above its competing phases of other formulas, which is within the functional's error, so it is taken as level with them, which narrows the chemical potentials' range or fixes them.", "At a charge of −1 the defect can capture an electron from the conduction-band bottom, which frees 1.62 eV. Its luminescence isn't settled, since its levels aren't, so these numbers are only for information. The atoms then move, by 2.9 amu^½ Å in mass-weighted distance, and give 0.67 eV to phonons, so the emission peaks at 0.95 eV. Of that relaxation, 0.28 eV is the correction for the cell's size, mostly for the ions' polarisation beyond it. The motion and its forces are only those within the cell. By the forces that set off that motion, the phonons' mean energy is 50 meV, and so the Huang–Rhys factor is 13. That makes the band 0.43 eV wide at half its height in the cold, and 0.50 eV at 300 K. The two states' parabolas cross 0.33 eV up, which is the classical barrier to capture without light. Any error in HSE06's gap passes into these energies.", "At a charge of +2 and 0 at least one starting structure didn't settle, or rearranged the whole cell, and is left out. At a charge of 0 or above, the vacancy's holes can bond the anions around it in many ways. So further starting structures brought those anions together, or moved one towards the empty site. The most promising new structures, if any, were also relaxed in r²SCAN, and count where it finds them clearly lower. A still lower one isn't ruled out.", "The remaining notes are on the crystal's structure and ground state.", "The crystal lies 40 meV per atom above another structure of this formula, in space group Pna2_1."]}, "run_times": {"this_property": ["Our DFT code, r²SCAN single point (22 atoms, 3×3×3 k-mesh): 6 s on 4 vCPUs (Intel Xeon 6975P-C).", "Our DFT code, HSE06 single point (22 atoms, 3×3×3 k-mesh): 26 s on 16 vCPUs (AMD EPYC).", "Our DFT code, r²SCAN single point with band energies (22 atoms, 4×4×4 k-mesh, bands at 4 k-points): 14 s on 4 vCPUs (AMD EPYC).", "Our DFT code, r²SCAN DFPT Γ-point phonons, permittivity and Born charges with their ground state (22 atoms, 4×4×4 k-mesh, further k-points of its own for the field's response): 47 s on 16 vCPUs (AMD EPYC).", "pydefect, finite-size charge corrections, 29 runs: 2 to 4 s each on 4 vCPUs, summing to 80 s.", "Its runs, timed or not, include those on the perfect crystal, and any on an element, but not those behind its hull of competing phases."]}}